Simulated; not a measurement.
{"formula": "C12H11N5O2S", "space_group": "Pc", "property": "relaxed structure and formation energy", "method": {"name": "r²SCAN+rVV10", "program": "dft", "known_error": "On molecular and organic crystals with hydrogen in our tests, none with a Hubbard U, it put 14 formation energies 0.1 eV per atom below their measured enthalpies, and made volumes 5% too small, on average. Its competing phases and elements may have used any of our builds. Put on one zero, their energies agreed within 0.13 meV per atom in nine of ten, but about one magnetic run in fifty ended in another state."}, "notes": ["The hull is built from a list of measured and predicted phases of these elements, in the same method. Most of those were relaxed by a learned potential and then loosely by DFT, which in a few left the potential's cell as it was.", "The formation energy leaves out zero-point energy, which matters with so much hydrogen, and in our tests those of compounds rich in N–H bonds lay 0.06 to 0.19 eV per atom below their measured enthalpies.", "The cohesive energy is relative to free atoms, and not to free molecules.", "An organic compound can lie far above the hull and still keep, since its bonds change only over high barriers.", "The groups are judged by their atoms' distances, and leave out bonds to metals.", "A label such as C1 counts that element's sites, in the structure's order.", "The formation energy is relative to graphite, H₂ molecules, O₂ molecules, N₂ molecules and orthorhombic S₈.", "Our list of phases has no other structure of this formula, so none was compared."], "caution": "Some of these results are doubtful; see the notes after them.", "structure": {"cell": {"a": 7.097, "b": 8.888, "c": 10.066, "beta": 105.77}, "sites": [["C", "2a", 0, 0.0115, 0], ["C", "2a", 0.0085, 0.1364, 0.9169], ["C", "2a", 0.262, 0.3111, 0.8763], ["C", "2a", 0.6292, 0.3928, 0.1743], ["C", "2a", 0.6754, 0.0903, 0.7844], ["C", "2a", 0.6692, 0.0313, 0.3706], ["C", "2a", 0.7653, 0.3036, 0.1326], ["C", "2a", 0.8443, 0.1754, 0.8089], ["C", "2a", 0.83, 0.0708, 0.4785], ["C", "2a", 0.8468, 0.4386, 0.3848], ["C", "2a", 0.9493, 0.2871, 0.223], ["C", "2a", 0.9936, 0.3576, 0.351], ["H", "2a", 0.0589, 0.2175, 0.1969], ["H", "2a", 0.1372, 0.3454, 0.4226], ["H", "2a", 0.1268, 0.0213, 0.5819], ["H", "2a", 0.2551, 0.2173, 0.0562], ["H", "2a", 0.3687, 0.5045, 0.1215], ["H", "2a", 0.4888, 0.4604, 0.8952], ["H", "2a", 0.5471, 0.121, 0.7028], ["H", "2a", 0.7254, 0.2497, 0.0324], ["H", "2a", 0.8239, 0.1673, 0.5421], ["H", "2a", 0.8482, 0.2745, 0.7478], ["H", "2a", 0.8725, 0.4915, 0.4856], ["O", "2a", 0.3662, 0.1028, 0.2372], ["O", "2a", 0.4737, 0.2053, 0.4393], ["N", "2a", 0.1778, 0.2233, 0.9549], ["N", "2a", 0.4073, 0.4007, 0.9487], ["N", "2a", 0.4415, 0.4167, 0.0905], ["N", "2a", 0.4927, 0.1192, 0.3483], ["N", "2a", 0.6675, 0.4568, 0.2994], ["S", "2a", 0.2018, 0.3077, 0.7031]], "relaxed_in": "r²SCAN+rVV10", "before_relaxation": {"source": "a measured one from the Crystallography Open Database", "space_group": "Pc", "cell": {"a": 7.048, "b": 9.283, "c": 10.069, "beta": 105.45}, "sites": [["C", "2a", 0, 0.0167, 0], ["C", "2a", 0.0002, 0.1392, 0.9195], ["C", "2a", 0.2508, 0.3113, 0.8779], ["C", "2a", 0.6167, 0.3952, 0.1737], ["C", "2a", 0.666, 0.0887, 0.7909], ["C", "2a", 0.6687, 0.0301, 0.3756], ["C", "2a", 0.7485, 0.3039, 0.1339], ["C", "2a", 0.8322, 0.1743, 0.8147], ["C", "2a", 0.8334, 0.0671, 0.4799], ["C", "2a", 0.8383, 0.4395, 0.3821], ["C", "2a", 0.9335, 0.2857, 0.2246], ["C", "2a", 0.9809, 0.3564, 0.3501], ["H", "2a", 0.0274, 0.2247, 0.2005], ["H", "2a", 0.1082, 0.3476, 0.4121], ["H", "2a", 0.1156, 0.009, 0.5691], ["H", "2a", 0.2246, 0.228, 0.047], ["H", "2a", 0.3602, 0.4943, 0.1121], ["H", "2a", 0.4642, 0.4443, 0.9107], ["H", "2a", 0.5525, 0.1106, 0.7184], ["H", "2a", 0.713, 0.2557, 0.0476], ["H", "2a", 0.8315, 0.1486, 0.5366], ["H", "2a", 0.8323, 0.2574, 0.7596], ["H", "2a", 0.8689, 0.4854, 0.4697], ["O", "2a", 0.3654, 0.1084, 0.2439], ["O", "2a", 0.4788, 0.2032, 0.4461], ["N", "2a", 0.167, 0.2294, 0.958], ["N", "2a", 0.3928, 0.4013, 0.9476], ["N", "2a", 0.4264, 0.4193, 0.0901], ["N", "2a", 0.4927, 0.1204, 0.3542], ["N", "2a", 0.6576, 0.4599, 0.2969], ["S", "2a", 0.1942, 0.3022, 0.705]]}}, "values": {"formation_energy_eV_per_atom": -0.026, "energy_above_hull_meV_per_atom": 323, "cohesive_energy_eV_per_atom": 4.9, "band_gap_eV": 1.74, "gap_is_direct": true, "least_direct_gap_eV": 1.74, "density_g_per_cm3": 1.57, "volume_Å3_per_atom": 9.86, "magnetic_order": "none", "covalent_groups_of_non_metals_per_formula_unit": {"C12H11N5O2S": 1}, "dimensions_of_bonding": 0, "is_polar": true, "nearest_neighbours_Å": {"H–N": 1.02, "C–H": 1.08, "O–N": 1.23, "C–N": 1.34, "C–S": 1.68}, "neighbours": {"C1, C5, C7, C8, C9, C11 and C12": "1 H at 1.08 Å and 2 C at 1.38 to 1.40 Å (C–C–C 118 to 120°)", "C2 and C6": "1 N at 1.39 to 1.44 Å and 2 C at 1.39 to 1.40 Å", "C3": "2 N at 1.35 and 1.36 Å (115° apart) and 1 S at 1.68 Å", "C4": "2 N at 1.34 and 1.39 Å and 1 C at 1.40 Å", "C10": "1 H at 1.09 Å, 1 N at 1.34 Å and 1 C at 1.38 Å (N–C–C 124°)", "H1, H2, H3, H7, H8, H9, H10 and H11": "1 C at 1.08 to 1.09 Å", "H4": "1 N at 1.02 Å, facing 1 O at 2.05 Å (N–H···O 153°)", "H5": "1 N at 1.03 Å, facing 1 S at 2.32 Å (N–H···S 176°)", "H6": "1 N at 1.04 Å, facing 1 N at 1.94 Å (N–H···N 171°)", "O1 and O2": "1 N at 1.23 to 1.24 Å", "N1": "1 H at 1.02 Å and 2 C at 1.36 and 1.39 Å (C–N–C 130°)", "N2 and N3": "1 H at 1.03 to 1.04 Å, 1 C at 1.35 to 1.39 Å and 1 N at 1.39 Å (C–N–N 119 to 121°)", "N4": "2 O at 1.23 and 1.24 Å (123° apart) and 1 C at 1.44 Å", "N5": "2 C at 1.34 Å (118° apart)", "S": "1 C at 1.68 Å"}, "lowest_mixture_of_other_formulas": [{"formula": "NH4CH2O2N", "space_group": "Ibam", "share_of_atoms": 0.355, "formation_energy_eV_per_atom": -0.731, "structure_is_from": "the Materials Project"}, {"formula": "C", "share_of_atoms": 0.317}, {"formula": "C3H6N6", "space_group": "P2_1/c", "share_of_atoms": 0.188, "formation_energy_eV_per_atom": -0.23}, {"formula": "(NH4)2S5", "space_group": "P2_1/c", "share_of_atoms": 0.081, "formation_energy_eV_per_atom": -0.3, "structure_is_from": "the Materials Project"}, {"formula": "(NH4)2S", "space_group": "Fm-3m", "share_of_atoms": 0.059, "formation_energy_eV_per_atom": -0.377, "structure_is_from": "OQMD"}], "energy_above_that_mixture_meV_per_atom": 323}, "measured": ["Measured at 106 K: a = 7.048 Å, b = 9.283 Å, c = 10.069 Å and β = 105.45° (Pandurangan et al., CrystEngComm, 2013; COD 7209167). The relaxed volume is 3.8% smaller. In the measured cell, the relaxed fractional coordinates put every atom but H within 0.10 Å of its measured place, and every H within 0.26 Å. A measured place of H is often rough, above all where it was found with X-rays, which hardly see H and put it too near the atom that it is bonded to."], "notes_on_the_results": {"notes": ["DFT reaches this structure both by itself and after a learned potential has taken the relaxation's first steps. No distortion of lower symmetry was looked for, except any that an order of spins or orbitals brings, so the crystal may be unstable against one.", "The strongest bonds, judged by their lengths, form separate C₁₂H₁₁O₂N₅S groups, and the shortest contact between those is H–N at 1.94 Å. Between atoms other than H it is N–N at 2.96 Å.", "No moments survive from a start with parallel spins.", "The band gap is direct, at Γ.", "In our tests on crystals of molecules, so narrow a gap in r²SCAN+rVV10 was typically 25 to 40% narrower than HSE06's, which may itself be too narrow."]}, "run_times": {"relaxation_and_ground_state": ["The learned potential PET-MAD, first guess at the structure, which DFT may not use (62 atoms): 46 s on 4 vCPUs (AMD EPYC).", "r²SCAN+rVV10 single point, 2 runs (62 atoms, 20 k-points, spin-polarised): 50 to 51 s each on 16 vCPUs (Intel Xeon).", "r²SCAN+rVV10 relaxation, 4 runs (62 atoms): from 18 s (20 k-points, 2 steps) to 71 s (20 k-points, 16 steps) on 16 vCPUs (Intel Xeon), summing to 2.9 min.", "r²SCAN+rVV10 single point with band energies, 2 runs (62 atoms, 20 k-points): 27 s (bands at 5 k-points) and 77 s (bands at 68 k-points) on 16 vCPUs (Intel Xeon).", "Together these used 1.7 vCPU-hours."]}}